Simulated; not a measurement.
{"formula": "V3Sb(PO4)6", "space_group": "P1", "property": "Bader charges", "method": {"name": "r²SCAN, with Bader's analysis of the density", "program": "our DFT code", "known_error": "In our tests on over 100 crystals, our DFT code's and VASP's mean charges of an element differed by 0.01 e in the median, and by about 0.3 e at most, in perchlorates, where our DFT code's match a calculation with all the electrons."}, "notes": ["Sites are numbered by element in the order of the structure's list, and are given only where an element's atoms differ by 0.05 e or more.", "A Bader charge is not an oxidation state: in a salt it's usually smaller, and in an alloy it also counts how the atoms share the space.", "Our own script averages the atoms' charges, and gives any maximum of the density on a bond between two like atoms of a non-metal or metalloid to those atoms.", "The values leave out spin–orbit coupling.", "The remaining notes are on the crystal's structure and ground state.", "r²SCAN can choose the wrong magnetic order, or give one to a crystal that really has none."], "caution": "The crystal's structure or ground state is in some doubt; see the notes after the results.", "values": {"mean_charges_e": {"V": 2.4, "Sb": 3.28, "P": 3.91, "O": -1.42}, "charges_of_unlike_sites_e": {"V1": 2.46, "V2": 2.35, "V3": 2.38, "O1": -1.4, "O2": -1.43, "O3": -1.38, "O4": -1.43, "O5": -1.31, "O6": -1.4, "O7": -1.45, "O8": -1.45, "O9": -1.46, "O10": -1.45, "O11": -1.46, "O12": -1.38, "O13": -1.44, "O14": -1.36, "O15": -1.46, "O16": -1.45, "O17": -1.45, "O18": -1.47, "O19": -1.42, "O20": -1.35, "O21": -1.4, "O22": -1.39, "O23": -1.39, "O24": -1.36}, "mean_basin_volumes_Å3": {"V": 6.5, "Sb": 8.5, "P": 2.8, "O": 15.6}}, "structure": {"cell": {"a": 8.293, "b": 8.331, "c": 8.68, "alpha": 61.4, "beta": 61.88, "gamma": 60.16}, "sites": [["V", "1a", 0, 0, 0], ["V", "1a", 0.2125, 0.2191, 0.3569], ["V", "1a", 0.7179, 0.7203, 0.8423], ["Sb", "1a", 0.5028, 0.5036, 0.4879], ["P", "1a", 0.1033, 0.3961, 0.6682], ["P", "1a", 0.3275, 0.8939, 0.1666], ["P", "1a", 0.3888, 0.831, 0.675], ["P", "1a", 0.6132, 0.3213, 0.1738], ["P", "1a", 0.8273, 0.106, 0.6728], ["P", "1a", 0.8928, 0.6123, 0.1709], ["O", "1a", 0.0152, 0.113, 0.5113], ["O", "1a", 0.0485, 0.4105, 0.2015], ["O", "1a", 0.0569, 0.2273, 0.8406], ["O", "1a", 0.0954, 0.3901, 0.4998], ["O", "1a", 0.1274, 0.9612, 0.1433], ["O", "1a", 0.2297, 0.8538, 0.8558], ["O", "1a", 0.3095, 0.3756, 0.6457], ["O", "1a", 0.3289, 0.0401, 0.2206], ["O", "1a", 0.3414, 0.6933, 0.3234], ["O", "1a", 0.3693, 0.0223, 0.5193], ["O", "1a", 0.3731, 0.6747, 0.6386], ["O", "1a", 0.411, 0.322, 0.2164], ["O", "1a", 0.4846, 0.8721, 0.987], ["O", "1a", 0.5891, 0.7535, 0.6999], ["O", "1a", 0.6314, 0.326, 0.3414], ["O", "1a", 0.652, 0.4891, 0.0041], ["O", "1a", 0.6657, 0.3119, 0.6494], ["O", "1a", 0.7017, 0.6267, 0.3361], ["O", "1a", 0.7642, 0.959, 0.6827], ["O", "1a", 0.7669, 0.1268, 0.146], ["O", "1a", 0.8475, 0.6676, 0.9969], ["O", "1a", 0.862, 0.0502, 0.8526], ["O", "1a", 0.9575, 0.5906, 0.6974], ["O", "1a", 0.9579, 0.7656, 0.1499]], "relaxed_in": "r²SCAN", "starting_structure": "a calculated one from the Materials Project"}, "ground_state": {"method": "r²SCAN", "program": "our DFT code", "energy_above_hull_meV_per_atom": 9, "magnetic_order": "ferromagnetic"}, "notes_on_the_results": {"notes": ["The basins leave out 4% of the cell, where the density is under 0.001 electrons per bohr³.", "The remaining notes are on the crystal's structure and ground state.", "The crystal's relaxation began in space group R3 with 34 atoms in the primitive cell, and didn't keep that symmetry.", "Without a U, the gap in r²SCAN of a compound with moments on an open d shell can be several times too narrow."]}, "run_times": {"this_property": ["Our DFT code, r²SCAN single point with Bader charges (68 atoms, 54 k-points, spin-polarised): 7.9 min on 16 vCPUs (AMD EPYC)."]}}